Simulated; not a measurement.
{"material": "amorphous Hf₀.₉Al₀.₁O₁.₉₅ on GaN", "family": "amorphous insulators on GaN and silicon carbide", "design": {"channel": "GaN", "host": "Hf", "guest": "Al", "share": 0.1, "nitrogen": 0}, "what": "one periodic stack of amorphous Hf₀.₉Al₀.₁O₁.₉₅ and GaN(0001), with two interfaces", "formula": "Al4Ga120Hf33H18N120O81", "method": "Quenched from the melt with the learned potential PET-MAD, and partly relaxed in r²SCAN with the channel's inner planes held. The barriers use this stack's line-up, HSE06 edges for the channel, and dielectric-dependent PBE0 edges for the vibrating glass. The channel is two mirrored halves, whose backs are capped with hydrogen and face each other across a gap.", "check_against_measurements": {"summary": "Barriers for holes were compared with 18 photoemission values from three groups, mostly of simple oxides on GaN. A change of insulator within one group's values was 0.63 eV off, against 1.03 eV for predicting no change, but among the metal oxides alone it was hardly better than predicting no change. Barriers for electrons failed the same check (1.6 eV off, no better than no change), and oxynitrides, the interface's own dipole and the other properties are unchecked.", "properties": {"barrier for holes": {"bar": "missed, with an error in a change of 0.63 eV, where 0.5 was allowed and predicting no change gives 1.03", "least_change_taken_as_resolved": "0.65 eV"}}, "failed": {"barrier for electrons": "an error in a change of 1.63 eV, against a bar of 0.50 and 1.60 for predicting no change"}}, "known_limit": "Against 12 measured cases on GaN and SiC, ten of this method's conduction edges were within about 0.8 eV, as often high as low. MgO's was about 3 eV too low, and that of an oxide of Al and Ti 1.5 eV too high. So a change in the barrier for electrons between insulators was no better than predicting none.", "caveats": ["By our own rule, a cell is partly crystallised if its cations' strongest Bragg peak is over half a perfect crystal's. Glassy ones have 0.15 to 0.4 of it, and some lie between.", "The hybrid's gaps of these glasses can miss those of real films by about 2 eV either way. Silica's is 9.9 eV against a measured 8.9 (Afanas'ev and Stesmans, 2000), and MgO's barriers on GaN are 2.3 eV for holes and 0.1 for electrons, against a measured 1.2 and 2.8 (Supardan and colleagues, 2019)."], "against_photoemission": "This very pair wasn't compared. In the check's HfO₂ on GaN, the barrier for holes is 0.31 eV above the median of 2 series of measurements (whose values span 1.3 eV). This design may miss by another amount.", "quench_ps": 13.8, "partly_crystallised": false, "strongest_bragg_peak_of_the_cations": 0.279, "barriers_ev": {"electrons": 1.638, "holes": 1.276}, "r2scan_gap_at_one_k_point_ev": 2.354, "largest_force_left_ev_angstrom": 0.089, "structure_from_learned_potential": {"lattice_angstrom": [[9.567, 5.524, 0.0], [-9.567, 5.524, 0.0], [0.0, 0.0, 46.205]], "sites_fractional": [["Ga", 0.0023, 0.5019, 0.6055], ["Ga", 0.1715, 0.8363, 0.6065], ["Ga", 0.0006, 0.0011, 0.606], ["Ga", 0.1684, 0.3369, 0.6069], ["Ga", 0.3354, 0.6679, 0.6063], ["Ga", 0.3371, 0.1688, 0.6064], ["Ga", 0.5036, 0.4999, 0.6075], ["Ga", 0.6673, 0.8357, 0.607], ["Ga", 0.5032, 0.0024, 0.6065], ["Ga", 0.6679, 0.3321, 0.607], ["Ga", 0.8375, 0.6706, 0.6084], ["Ga", 0.8342, 0.169, 0.6077], ["N", 0.1698, 0.6676, 0.5924], ["N", 0.3373, 0.0029, 0.5931], ["N", 0.1685, 0.1697, 0.5934], ["N", 0.3362, 0.5006, 0.5934], ["N", 0.501, 0.8345, 0.5927], ["N", 0.5033, 0.3348, 0.5928], ["N", 0.6694, 0.6689, 0.5943], ["N", 0.8341, 0.0026, 0.5932], ["N", 0.6697, 0.1679, 0.5926], ["N", 0.8333, 0.501, 0.5936], ["N", 0.0035, 0.8366, 0.593], ["N", 0.0011, 0.3335, 0.5932], ["Ga", 0.1674, 0.6669, 0.5506], ["Ga", 0.3339, 0.0004, 0.5509], ["Ga", 0.167, 0.1672, 0.5511], ["Ga", 0.3338, 0.4999, 0.5511], ["Ga", 0.5002, 0.8336, 0.5508], ["Ga", 0.5006, 0.3336, 0.5509], ["Ga", 0.6672, 0.6669, 0.5516], ["Ga", 0.8333, 0.0006, 0.5511], ["Ga", 0.6672, 0.1669, 0.5509], ["Ga", 0.8328, 0.5001, 0.5513], ["Ga", 0.0003, 0.8335, 0.551], ["Ga", 0.9999, 0.3329, 0.551], ["N", 0.0, 0.5, 0.5372], ["N", 0.1667, 0.8333, 0.5372], ["N", 0.0, 0.0, 0.5372], ["N", 0.1667, 0.3333, 0.5372], ["N", 0.3333, 0.6667, 0.5372], ["N", 0.3333, 0.1667, 0.5372], ["N", 0.5, 0.5, 0.5372], ["N", 0.6667, 0.8333, 0.5372], ["N", 0.5, 0.0, 0.5372], ["N", 0.6667, 0.3333, 0.5372], ["N", 0.8333, 0.6667, 0.5372], ["N", 0.8333, 0.1667, 0.5372], ["Ga", 0.0, 0.5, 0.4948], ["Ga", 0.1667, 0.8333, 0.4948], ["Ga", 0.0, 0.0, 0.4948], ["Ga", 0.1667, 0.3333, 0.4948], ["Ga", 0.3333, 0.6667, 0.4948], ["Ga", 0.3333, 0.1667, 0.4948], ["Ga", 0.5, 0.5, 0.4948], ["Ga", 0.6667, 0.8333, 0.4948], ["Ga", 0.5, 0.0, 0.4948], ["Ga", 0.6667, 0.3333, 0.4948], ["Ga", 0.8333, 0.6667, 0.4948], ["Ga", 0.8333, 0.1667, 0.4948], ["N", 0.1667, 0.6667, 0.481], ["N", 0.3333, 1.0, 0.481], ["N", 0.1667, 0.1667, 0.481], ["N", 0.3333, 0.5, 0.481], ["N", 0.5, 0.8333, 0.481], ["N", 0.5, 0.3333, 0.481], ["N", 0.6667, 0.6667, 0.481], ["N", 0.8333, 1.0, 0.481], ["N", 0.6667, 0.1667, 0.481], ["N", 0.8333, 0.5, 0.481], ["N", 0.0, 0.8333, 0.481], ["N", 1.0, 0.3333, 0.481], ["Ga", 0.1667, 0.6667, 0.4386], ["Ga", 0.3333, 1.0, 0.4386], ["Ga", 0.1667, 0.1667, 0.4386], ["Ga", 0.3333, 0.5, 0.4386], ["Ga", 0.5, 0.8333, 0.4386], ["Ga", 0.5, 0.3333, 0.4386], ["Ga", 0.6667, 0.6667, 0.4386], ["Ga", 0.8333, 1.0, 0.4386], ["Ga", 0.6667, 0.1667, 0.4386], ["Ga", 0.8333, 0.5, 0.4386], ["Ga", 0.0, 0.8333, 0.4386], ["Ga", 1.0, 0.3333, 0.4386], ["N", 0.0, 0.5, 0.4248], ["N", 0.1667, 0.8333, 0.4248], ["N", 0.0, 0.0, 0.4248], ["N", 0.1667, 0.3333, 0.4248], ["N", 0.3333, 0.6667, 0.4248], ["N", 0.3333, 0.1667, 0.4248], ["N", 0.5, 0.5, 0.4248], ["N", 0.6667, 0.8333, 0.4248], ["N", 0.5, 0.0, 0.4248], ["N", 0.6667, 0.3333, 0.4248], ["N", 0.8333, 0.6667, 0.4248], ["N", 0.8333, 0.1667, 0.4248], ["Ga", 0.0, 0.5, 0.3824], ["Ga", 0.1667, 0.8333, 0.3824], ["Ga", 0.0, 0.0, 0.3824], ["Ga", 0.1667, 0.3333, 0.3824], ["Ga", 0.3333, 0.6667, 0.3824], ["Ga", 0.3333, 0.1667, 0.3824], ["Ga", 0.5, 0.5, 0.3824], ["Ga", 0.6667, 0.8333, 0.3824], ["Ga", 0.5, 0.0, 0.3824], ["Ga", 0.6667, 0.3333, 0.3824], ["Ga", 0.8333, 0.6667, 0.3824], ["Ga", 0.8333, 0.1667, 0.3824], ["N", 0.1667, 0.6667, 0.3685], ["N", 0.3333, 1.0, 0.3685], ["N", 0.1667, 0.1667, 0.3685], ["N", 0.3333, 0.5, 0.3685], ["N", 0.5, 0.8333, 0.3685], ["N", 0.5, 0.3333, 0.3685], ["N", 0.6667, 0.6667, 0.3685], ["N", 0.8333, 1.0, 0.3685], ["N", 0.6667, 0.1667, 0.3685], ["N", 0.8333, 0.5, 0.3685], ["N", 0.0, 0.8333, 0.3685], ["N", 1.0, 0.3333, 0.3685], ["H", 0.3333, 1.0, 0.3465], ["H", 0.1667, 0.1667, 0.3465], ["H", 0.3333, 0.5, 0.3465], ["H", 0.5, 0.8333, 0.3465], ["H", 0.6667, 0.6667, 0.3465], ["H", 0.6667, 0.1667, 0.3465], ["H", 0.8333, 0.5, 0.3465], ["H", 0.0, 0.8333, 0.3465], ["H", 1.0, 0.3333, 0.3465], ["Ga", 0.9963, 0.4948, 0.9973], ["Ga", 0.1627, 0.827, 0.0032], ["Ga", 0.9896, 0.9921, 0.9996], ["Ga", 0.1668, 0.3345, 0.0008], ["Ga", 0.3325, 0.6673, 0.0008], ["Ga", 0.3259, 0.1646, 0.001], ["Ga", 0.5018, 0.5021, 0.003], ["Ga", 0.6625, 0.8363, 0.9986], ["Ga", 0.4895, 0.9977, 0.0006], ["Ga", 0.6608, 0.3305, 0.9983], ["Ga", 0.8335, 0.6664, 0.9994], ["Ga", 0.8322, 0.1631, 0.9983], ["N", 0.1624, 0.6589, 0.0139], ["N", 0.3262, 0.9982, 0.0155], ["N", 0.1566, 0.1631, 0.0135], ["N", 0.3332, 0.5004, 0.0146], ["N", 0.4969, 0.8342, 0.0142], ["N", 0.496, 0.331, 0.0142], ["N", 0.6697, 0.6723, 0.0133], ["N", 0.8269, 0.9988, 0.0143], ["N", 0.6636, 0.1645, 0.0115], ["N", 0.8303, 0.4961, 0.0127], ["N", 0.9969, 0.8297, 0.0145], ["N", 0.9969, 0.3315, 0.0129], ["Ga", 0.1658, 0.6646, 0.0562], ["Ga", 0.3328, 0.9999, 0.057], ["Ga", 0.1648, 0.1658, 0.056], ["Ga", 0.333, 0.5001, 0.0567], ["Ga", 0.5003, 0.8336, 0.0562], ["Ga", 0.4999, 0.3325, 0.0564], ["Ga", 0.6684, 0.6689, 0.056], ["Ga", 0.8324, 0.0001, 0.056], ["Ga", 0.6669, 0.1667, 0.0552], ["Ga", 0.8334, 0.4994, 0.0553], ["Ga", 0.9992, 0.833, 0.0565], ["Ga", 0.9992, 0.3332, 0.0555], ["N", 0.0, 0.5, 0.0701], ["N", 0.1667, 0.8333, 0.0701], ["N", 0.0, 0.0, 0.0701], ["N", 0.1667, 0.3333, 0.0701], ["N", 0.3333, 0.6667, 0.0701], ["N", 0.3333, 0.1667, 0.0701], ["N", 0.5, 0.5, 0.0701], ["N", 0.6667, 0.8333, 0.0701], ["N", 0.5, 0.0, 0.0701], ["N", 0.6667, 0.3333, 0.0701], ["N", 0.8333, 0.6667, 0.0701], ["N", 0.8333, 0.1667, 0.0701], ["Ga", 0.0, 0.5, 0.1124], ["Ga", 0.1667, 0.8333, 0.1124], ["Ga", 0.0, 0.0, 0.1124], ["Ga", 0.1667, 0.3333, 0.1124], ["Ga", 0.3333, 0.6667, 0.1124], ["Ga", 0.3333, 0.1667, 0.1124], ["Ga", 0.5, 0.5, 0.1124], ["Ga", 0.6667, 0.8333, 0.1124], ["Ga", 0.5, 0.0, 0.1124], ["Ga", 0.6667, 0.3333, 0.1124], ["Ga", 0.8333, 0.6667, 0.1124], ["Ga", 0.8333, 0.1667, 0.1124], ["N", 0.1667, 0.6667, 0.1263], ["N", 0.3333, 1.0, 0.1263], ["N", 0.1667, 0.1667, 0.1263], ["N", 0.3333, 0.5, 0.1263], ["N", 0.5, 0.8333, 0.1263], ["N", 0.5, 0.3333, 0.1263], ["N", 0.6667, 0.6667, 0.1263], ["N", 0.8333, 1.0, 0.1263], ["N", 0.6667, 0.1667, 0.1263], ["N", 0.8333, 0.5, 0.1263], ["N", 0.0, 0.8333, 0.1263], ["N", 1.0, 0.3333, 0.1263], ["Ga", 0.1667, 0.6667, 0.1686], ["Ga", 0.3333, 1.0, 0.1686], ["Ga", 0.1667, 0.1667, 0.1686], ["Ga", 0.3333, 0.5, 0.1686], ["Ga", 0.5, 0.8333, 0.1686], ["Ga", 0.5, 0.3333, 0.1686], ["Ga", 0.6667, 0.6667, 0.1686], ["Ga", 0.8333, 1.0, 0.1686], ["Ga", 0.6667, 0.1667, 0.1686], ["Ga", 0.8333, 0.5, 0.1686], ["Ga", 0.0, 0.8333, 0.1686], ["Ga", 1.0, 0.3333, 0.1686], ["N", 0.0, 0.5, 0.1825], ["N", 0.1667, 0.8333, 0.1825], ["N", 0.0, 0.0, 0.1825], ["N", 0.1667, 0.3333, 0.1825], ["N", 0.3333, 0.6667, 0.1825], ["N", 0.3333, 0.1667, 0.1825], ["N", 0.5, 0.5, 0.1825], ["N", 0.6667, 0.8333, 0.1825], ["N", 0.5, 0.0, 0.1825], ["N", 0.6667, 0.3333, 0.1825], ["N", 0.8333, 0.6667, 0.1825], ["N", 0.8333, 0.1667, 0.1825], ["Ga", 0.0, 0.5, 0.2248], ["Ga", 0.1667, 0.8333, 0.2248], ["Ga", 0.0, 0.0, 0.2248], ["Ga", 0.1667, 0.3333, 0.2248], ["Ga", 0.3333, 0.6667, 0.2248], ["Ga", 0.3333, 0.1667, 0.2248], ["Ga", 0.5, 0.5, 0.2248], ["Ga", 0.6667, 0.8333, 0.2248], ["Ga", 0.5, 0.0, 0.2248], ["Ga", 0.6667, 0.3333, 0.2248], ["Ga", 0.8333, 0.6667, 0.2248], ["Ga", 0.8333, 0.1667, 0.2248], ["N", 0.1667, 0.6667, 0.2387], ["N", 0.3333, 1.0, 0.2387], ["N", 0.1667, 0.1667, 0.2387], ["N", 0.3333, 0.5, 0.2387], ["N", 0.5, 0.8333, 0.2387], ["N", 0.5, 0.3333, 0.2387], ["N", 0.6667, 0.6667, 0.2387], ["N", 0.8333, 1.0, 0.2387], ["N", 0.6667, 0.1667, 0.2387], ["N", 0.8333, 0.5, 0.2387], ["N", 0.0, 0.8333, 0.2387], ["N", 1.0, 0.3333, 0.2387], ["H", 0.3333, 1.0, 0.2608], ["H", 0.1667, 0.1667, 0.2608], ["H", 0.3333, 0.5, 0.2608], ["H", 0.5, 0.8333, 0.2608], ["H", 0.6667, 0.6667, 0.2608], ["H", 0.6667, 0.1667, 0.2608], ["H", 0.8333, 0.5, 0.2608], ["H", 0.0, 0.8333, 0.2608], ["H", 1.0, 0.3333, 0.2608], ["Hf", 0.7324, 0.1244, 0.8779], ["Hf", 0.4903, 0.9127, 0.8292], ["O", 0.64, 0.8619, 0.9584], ["Hf", 0.4926, 0.839, 0.6724], ["O", 0.1617, 0.0576, 0.7032], ["O", 0.4797, 0.4468, 0.9104], ["O", 0.2408, 0.8832, 0.7519], ["O", 0.8653, 0.1596, 0.9582], ["O", 0.8636, 0.1175, 0.7455], ["Hf", 0.779, 0.6679, 0.8724], ["O", 0.6655, 0.0144, 0.6919], ["O", 0.6737, 0.86, 0.6467], ["O", 0.5222, 0.0663, 0.8627], ["O", 0.3299, 0.1766, 0.6461], ["O", 0.4938, 0.7477, 0.8088], ["O", 0.9979, 0.0223, 0.6462], ["Hf", 0.9245, 0.4735, 0.874], ["O", 0.8684, 0.686, 0.6472], ["O", 0.01, 0.9466, 0.7576], ["O", 0.0936, 0.5422, 0.8479], ["Al", 0.3575, 0.0422, 0.8784], ["O", 0.8994, 0.2977, 0.8979], ["O", 0.8225, 0.6487, 0.7427], ["Hf", 0.2579, 0.9842, 0.9391], ["Hf", 0.6509, 0.4885, 0.9375], ["O", 0.3659, 0.6695, 0.6461], ["O", 0.7037, 0.0045, 0.8403], ["O", 0.6284, 0.4928, 0.8415], ["O", 0.3138, 0.647, 0.7534], ["O", 0.9127, 0.8657, 0.8548], ["Hf", 0.8255, 0.4762, 0.7266], ["O", 0.9855, 0.5274, 0.6973], ["Hf", 0.5718, 0.2651, 0.8327], ["O", 0.1815, 0.8215, 0.6454], ["O", 0.9368, 0.6474, 0.8562], ["Hf", 0.1739, 0.1707, 0.669], ["O", 0.2134, 0.4102, 0.9051], ["O", 0.6506, 0.0037, 0.9126], ["O", 0.3183, 0.8949, 0.8088], ["O", 0.1907, 0.4985, 0.6966], ["O", 0.5221, 0.0131, 0.7498], ["Hf", 0.1926, 0.6543, 0.7245], ["O", 0.496, 0.4787, 0.6473], ["O", 0.5666, 0.106, 0.808], ["O", 0.5199, 0.5276, 0.9627], ["O", 0.3514, 0.8316, 0.7003], ["Hf", 0.14, 0.7635, 0.836], ["O", 0.0255, 0.1202, 0.9207], ["Al", 0.7811, 0.9117, 0.8538], ["O", 0.4342, 0.508, 0.7892], ["Hf", 0.5062, 0.5755, 0.8291], ["O", 0.8524, 0.0267, 0.883], ["O", 0.0101, 0.506, 0.6454], ["O", 0.0685, 0.857, 0.9152], ["O", 0.1457, 0.8008, 0.9627], ["Hf", 0.0242, 0.7768, 0.7603], ["O", 0.6432, 0.2965, 0.6465], ["O", 0.6132, 0.7533, 0.7537], ["Hf", 0.0558, 0.0033, 0.8857], ["Hf", 0.0191, 0.2918, 0.9327], ["Hf", 0.3644, 0.5217, 0.9381], ["O", 0.1909, 0.3731, 0.9603], ["O", 0.6896, 0.4824, 0.6968], ["Hf", 0.8307, 0.9885, 0.6732], ["O", 0.7791, 0.7766, 0.908], ["O", 0.4568, 0.2551, 0.796], ["O", 0.7932, 0.2781, 0.6961], ["O", 0.0208, 0.5893, 0.7496], ["O", 0.1053, 0.7927, 0.7059], ["O", 0.409, 0.6833, 0.9081], ["O", 0.3686, 0.1507, 0.7442], ["O", 0.1909, 0.2664, 0.7526], ["O", 0.999, 0.4905, 0.9564], ["O", 0.0023, 0.1778, 0.692], ["Hf", 0.3157, 0.308, 0.8821], ["O", 0.6349, 0.3352, 0.9586], ["Hf", 0.3565, 0.5114, 0.6735], ["O", 0.8169, 0.8612, 0.7028], ["O", 0.6473, 0.7352, 0.8538], ["Hf", 0.3888, 0.335, 0.7615], ["Hf", 0.5244, 0.3366, 0.6754], ["O", 0.8302, 0.1833, 0.6484], ["Hf", 0.7081, 0.1366, 0.7326], ["O", 0.1929, 0.9338, 0.8602], ["Al", 0.4574, 0.6718, 0.7727], ["Hf", 0.9922, 0.3638, 0.6761], ["Hf", 0.6661, 0.6739, 0.7233], ["Hf", 0.0028, 0.6597, 0.9353], ["O", 0.8059, 0.5337, 0.9039], ["O", 0.7561, 0.3105, 0.8539], ["O", 0.0926, 0.5941, 0.9027], ["Hf", 0.2524, 0.5903, 0.878], ["O", 0.2721, 0.1154, 0.9031], ["O", 0.1673, 0.3471, 0.6483], ["O", 0.526, 0.0041, 0.6461], ["O", 0.7307, 0.3101, 0.7504], ["O", 0.2957, 0.1433, 0.9624], ["O", 0.5116, 0.6786, 0.6933], ["Al", 0.6554, 0.1587, 0.6679], ["Hf", 0.0221, 0.6888, 0.6677], ["O", 0.5123, 0.4769, 0.7352], ["O", 0.4979, 0.1493, 0.6919], ["Hf", 0.0312, 0.1041, 0.7356], ["O", 0.1413, 0.1774, 0.8633], ["O", 0.0359, 0.7564, 0.8016], ["Hf", 0.4769, 0.8636, 0.9341], ["O", 0.4324, 0.9739, 0.9619], ["O", 0.3567, 0.6763, 0.9606], ["O", 0.3676, 0.9407, 0.9089], ["O", 0.3426, 0.3348, 0.6901], ["O", 0.4221, 0.2256, 0.8603], ["Hf", 0.3007, 0.9899, 0.7132], ["O", 0.8305, 0.6319, 0.9586], ["Hf", 0.8176, 0.9509, 0.9324], ["O", 0.3471, 0.485, 0.8558], ["O", 0.9199, 0.9256, 0.9636], ["O", 0.3329, 0.7701, 0.8553], ["Hf", 0.4107, 0.0509, 0.7772]]}, "structure_after_r2scan": {"lattice_angstrom": [[9.567, 5.524, 0.0], [-9.567, 5.524, 0.0], [0.0, 0.0, 46.205]], "sites_fractional": [["Ga", 0.0031, 0.5017, 0.6056], ["Ga", 0.1721, 0.8357, 0.6066], ["Ga", 0.0016, 0.0012, 0.6063], ["Ga", 0.1691, 0.3367, 0.6071], ["Ga", 0.3367, 0.6681, 0.6065], ["Ga", 0.3376, 0.1682, 0.6067], ["Ga", 0.5047, 0.4996, 0.6076], ["Ga", 0.6685, 0.8357, 0.6073], ["Ga", 0.5041, 0.0022, 0.6069], ["Ga", 0.6686, 0.3319, 0.6072], ["Ga", 0.8383, 0.6703, 0.6085], ["Ga", 0.8349, 0.1691, 0.6078], ["N", 0.1709, 0.6674, 0.5926], ["N", 0.3381, 0.0025, 0.5933], ["N", 0.1695, 0.1697, 0.5936], ["N", 0.3373, 0.5007, 0.5937], ["N", 0.5023, 0.8346, 0.593], ["N", 0.504, 0.3343, 0.593], ["N", 0.6703, 0.6689, 0.5945], ["N", 0.8351, 0.0027, 0.5935], ["N", 0.6703, 0.1678, 0.5929], ["N", 0.8342, 0.5009, 0.5938], ["N", 0.0043, 0.8365, 0.5932], ["N", 0.002, 0.3335, 0.5934], ["Ga", 0.1675, 0.6669, 0.5508], ["Ga", 0.3341, 0.0004, 0.5511], ["Ga", 0.1671, 0.1672, 0.5512], ["Ga", 0.334, 0.5, 0.5513], ["Ga", 0.5004, 0.8337, 0.551], ["Ga", 0.5007, 0.3336, 0.5511], ["Ga", 0.6674, 0.667, 0.5517], ["Ga", 0.8333, 0.0006, 0.5512], ["Ga", 0.6672, 0.1669, 0.551], ["Ga", 0.8329, 0.5002, 0.5514], ["Ga", 0.0003, 0.8335, 0.5512], ["Ga", 0.0, 0.3329, 0.5511], ["N", 0.0, 0.5, 0.5372], ["N", 0.1667, 0.8333, 0.5372], ["N", 0.0, 0.0, 0.5372], ["N", 0.1667, 0.3333, 0.5372], ["N", 0.3333, 0.6667, 0.5372], ["N", 0.3333, 0.1667, 0.5372], ["N", 0.5, 0.5, 0.5372], ["N", 0.6667, 0.8333, 0.5372], ["N", 0.5, 0.0, 0.5372], ["N", 0.6667, 0.3333, 0.5372], ["N", 0.8333, 0.6667, 0.5372], ["N", 0.8333, 0.1667, 0.5372], ["Ga", 0.0, 0.5, 0.4948], ["Ga", 0.1667, 0.8333, 0.4948], ["Ga", 0.0, 0.0, 0.4948], ["Ga", 0.1667, 0.3333, 0.4948], ["Ga", 0.3333, 0.6667, 0.4948], ["Ga", 0.3333, 0.1667, 0.4948], ["Ga", 0.5, 0.5, 0.4948], ["Ga", 0.6667, 0.8333, 0.4948], ["Ga", 0.5, 0.0, 0.4948], ["Ga", 0.6667, 0.3333, 0.4948], ["Ga", 0.8333, 0.6667, 0.4948], ["Ga", 0.8333, 0.1667, 0.4948], ["N", 0.1667, 0.6667, 0.481], ["N", 0.3333, 1.0, 0.481], ["N", 0.1667, 0.1667, 0.481], ["N", 0.3333, 0.5, 0.481], ["N", 0.5, 0.8333, 0.481], ["N", 0.5, 0.3333, 0.481], ["N", 0.6667, 0.6667, 0.481], ["N", 0.8333, 1.0, 0.481], ["N", 0.6667, 0.1667, 0.481], ["N", 0.8333, 0.5, 0.481], ["N", 0.0, 0.8333, 0.481], ["N", 1.0, 0.3333, 0.481], ["Ga", 0.1667, 0.6667, 0.4386], ["Ga", 0.3333, 1.0, 0.4386], ["Ga", 0.1667, 0.1667, 0.4386], ["Ga", 0.3333, 0.5, 0.4386], ["Ga", 0.5, 0.8333, 0.4386], ["Ga", 0.5, 0.3333, 0.4386], ["Ga", 0.6667, 0.6667, 0.4386], ["Ga", 0.8333, 1.0, 0.4386], ["Ga", 0.6667, 0.1667, 0.4386], ["Ga", 0.8333, 0.5, 0.4386], ["Ga", 0.0, 0.8333, 0.4386], ["Ga", 1.0, 0.3333, 0.4386], ["N", 0.0, 0.5, 0.4248], ["N", 0.1667, 0.8333, 0.4248], ["N", 0.0, 0.0, 0.4248], ["N", 0.1667, 0.3333, 0.4248], ["N", 0.3333, 0.6667, 0.4248], ["N", 0.3333, 0.1667, 0.4248], ["N", 0.5, 0.5, 0.4248], ["N", 0.6667, 0.8333, 0.4248], ["N", 0.5, 0.0, 0.4248], ["N", 0.6667, 0.3333, 0.4248], ["N", 0.8333, 0.6667, 0.4248], ["N", 0.8333, 0.1667, 0.4248], ["Ga", 0.0, 0.5, 0.3824], ["Ga", 0.1667, 0.8333, 0.3824], ["Ga", 0.0, 0.0, 0.3824], ["Ga", 0.1667, 0.3333, 0.3824], ["Ga", 0.3333, 0.6667, 0.3824], ["Ga", 0.3333, 0.1667, 0.3824], ["Ga", 0.5, 0.5, 0.3824], ["Ga", 0.6667, 0.8333, 0.3824], ["Ga", 0.5, 0.0, 0.3824], ["Ga", 0.6667, 0.3333, 0.3824], ["Ga", 0.8333, 0.6667, 0.3824], ["Ga", 0.8333, 0.1667, 0.3824], ["N", 0.1667, 0.6667, 0.3685], ["N", 0.3333, 1.0, 0.3685], ["N", 0.1667, 0.1667, 0.3685], ["N", 0.3333, 0.5, 0.3685], ["N", 0.5, 0.8333, 0.3685], ["N", 0.5, 0.3333, 0.3685], ["N", 0.6667, 0.6667, 0.3685], ["N", 0.8333, 1.0, 0.3685], ["N", 0.6667, 0.1667, 0.3685], ["N", 0.8333, 0.5, 0.3685], ["N", 0.0, 0.8333, 0.3685], ["N", 1.0, 0.3333, 0.3685], ["H", 0.3333, 1.0, 0.3465], ["H", 0.1667, 0.1667, 0.3465], ["H", 0.3333, 0.5, 0.3465], ["H", 0.5, 0.8333, 0.3465], ["H", 0.6667, 0.6667, 0.3465], ["H", 0.6667, 0.1667, 0.3465], ["H", 0.8333, 0.5, 0.3465], ["H", 0.0, 0.8333, 0.3465], ["H", 1.0, 0.3333, 0.3465], ["Ga", 0.997, 0.4971, 0.9982], ["Ga", 0.1639, 0.8281, 0.0029], ["Ga", 0.9894, 0.992, 0.9995], ["Ga", 0.1666, 0.3351, 0.0007], ["Ga", 0.333, 0.6676, 0.0007], ["Ga", 0.3258, 0.1645, 0.001], ["Ga", 0.5023, 0.5028, 0.0028], ["Ga", 0.6636, 0.8369, 0.9987], ["Ga", 0.4904, 0.998, 0.0005], ["Ga", 0.6619, 0.3325, 0.9981], ["Ga", 0.8345, 0.6677, 0.9993], ["Ga", 0.834, 0.1645, 0.9982], ["N", 0.1643, 0.6609, 0.0142], ["N", 0.3273, 0.9988, 0.0155], ["N", 0.1566, 0.1635, 0.0135], ["N", 0.3337, 0.5007, 0.0145], ["N", 0.4978, 0.8347, 0.0142], ["N", 0.4962, 0.3316, 0.014], ["N", 0.6702, 0.6727, 0.0134], ["N", 0.8274, 0.9996, 0.0143], ["N", 0.6646, 0.1658, 0.0113], ["N", 0.8301, 0.4973, 0.0131], ["N", 0.9981, 0.8304, 0.0146], ["N", 0.9979, 0.3327, 0.0131], ["Ga", 0.1661, 0.665, 0.0563], ["Ga", 0.3328, 0.9999, 0.0569], ["Ga", 0.1646, 0.1659, 0.0559], ["Ga", 0.3331, 0.5001, 0.0566], ["Ga", 0.5003, 0.8337, 0.0561], ["Ga", 0.4999, 0.3327, 0.0562], ["Ga", 0.6685, 0.669, 0.0559], ["Ga", 0.8323, 0.0002, 0.0559], ["Ga", 0.667, 0.1669, 0.055], ["Ga", 0.8331, 0.4996, 0.0554], ["Ga", 0.9993, 0.833, 0.0564], ["Ga", 0.9993, 0.3333, 0.0555], ["N", 0.0, 0.5, 0.0701], ["N", 0.1667, 0.8333, 0.0701], ["N", 0.0, 0.0, 0.0701], ["N", 0.1667, 0.3333, 0.0701], ["N", 0.3333, 0.6667, 0.0701], ["N", 0.3333, 0.1667, 0.0701], ["N", 0.5, 0.5, 0.0701], ["N", 0.6667, 0.8333, 0.0701], ["N", 0.5, 0.0, 0.0701], ["N", 0.6667, 0.3333, 0.0701], ["N", 0.8333, 0.6667, 0.0701], ["N", 0.8333, 0.1667, 0.0701], ["Ga", 0.0, 0.5, 0.1124], ["Ga", 0.1667, 0.8333, 0.1124], ["Ga", 0.0, 0.0, 0.1124], ["Ga", 0.1667, 0.3333, 0.1124], ["Ga", 0.3333, 0.6667, 0.1124], ["Ga", 0.3333, 0.1667, 0.1124], ["Ga", 0.5, 0.5, 0.1124], ["Ga", 0.6667, 0.8333, 0.1124], ["Ga", 0.5, 0.0, 0.1124], ["Ga", 0.6667, 0.3333, 0.1124], ["Ga", 0.8333, 0.6667, 0.1124], ["Ga", 0.8333, 0.1667, 0.1124], ["N", 0.1667, 0.6667, 0.1263], ["N", 0.3333, 1.0, 0.1263], ["N", 0.1667, 0.1667, 0.1263], ["N", 0.3333, 0.5, 0.1263], ["N", 0.5, 0.8333, 0.1263], ["N", 0.5, 0.3333, 0.1263], ["N", 0.6667, 0.6667, 0.1263], ["N", 0.8333, 1.0, 0.1263], ["N", 0.6667, 0.1667, 0.1263], ["N", 0.8333, 0.5, 0.1263], ["N", 0.0, 0.8333, 0.1263], ["N", 1.0, 0.3333, 0.1263], ["Ga", 0.1667, 0.6667, 0.1686], ["Ga", 0.3333, 1.0, 0.1686], ["Ga", 0.1667, 0.1667, 0.1686], ["Ga", 0.3333, 0.5, 0.1686], ["Ga", 0.5, 0.8333, 0.1686], ["Ga", 0.5, 0.3333, 0.1686], ["Ga", 0.6667, 0.6667, 0.1686], ["Ga", 0.8333, 1.0, 0.1686], ["Ga", 0.6667, 0.1667, 0.1686], ["Ga", 0.8333, 0.5, 0.1686], ["Ga", 0.0, 0.8333, 0.1686], ["Ga", 1.0, 0.3333, 0.1686], ["N", 0.0, 0.5, 0.1825], ["N", 0.1667, 0.8333, 0.1825], ["N", 0.0, 0.0, 0.1825], ["N", 0.1667, 0.3333, 0.1825], ["N", 0.3333, 0.6667, 0.1825], ["N", 0.3333, 0.1667, 0.1825], ["N", 0.5, 0.5, 0.1825], ["N", 0.6667, 0.8333, 0.1825], ["N", 0.5, 0.0, 0.1825], ["N", 0.6667, 0.3333, 0.1825], ["N", 0.8333, 0.6667, 0.1825], ["N", 0.8333, 0.1667, 0.1825], ["Ga", 0.0, 0.5, 0.2248], ["Ga", 0.1667, 0.8333, 0.2248], ["Ga", 0.0, 0.0, 0.2248], ["Ga", 0.1667, 0.3333, 0.2248], ["Ga", 0.3333, 0.6667, 0.2248], ["Ga", 0.3333, 0.1667, 0.2248], ["Ga", 0.5, 0.5, 0.2248], ["Ga", 0.6667, 0.8333, 0.2248], ["Ga", 0.5, 0.0, 0.2248], ["Ga", 0.6667, 0.3333, 0.2248], ["Ga", 0.8333, 0.6667, 0.2248], ["Ga", 0.8333, 0.1667, 0.2248], ["N", 0.1667, 0.6667, 0.2387], ["N", 0.3333, 1.0, 0.2387], ["N", 0.1667, 0.1667, 0.2387], ["N", 0.3333, 0.5, 0.2387], ["N", 0.5, 0.8333, 0.2387], ["N", 0.5, 0.3333, 0.2387], ["N", 0.6667, 0.6667, 0.2387], ["N", 0.8333, 1.0, 0.2387], ["N", 0.6667, 0.1667, 0.2387], ["N", 0.8333, 0.5, 0.2387], ["N", 0.0, 0.8333, 0.2387], ["N", 1.0, 0.3333, 0.2387], ["H", 0.3333, 1.0, 0.2608], ["H", 0.1667, 0.1667, 0.2608], ["H", 0.3333, 0.5, 0.2608], ["H", 0.5, 0.8333, 0.2608], ["H", 0.6667, 0.6667, 0.2608], ["H", 0.6667, 0.1667, 0.2608], ["H", 0.8333, 0.5, 0.2608], ["H", 0.0, 0.8333, 0.2608], ["H", 1.0, 0.3333, 0.2608], ["Hf", 0.7332, 0.1175, 0.878], ["Hf", 0.492, 0.9071, 0.829], ["O", 0.6395, 0.8586, 0.9585], ["Hf", 0.4959, 0.8386, 0.6729], ["O", 0.1634, 0.0574, 0.7035], ["O", 0.4783, 0.4415, 0.9106], ["O", 0.2426, 0.8816, 0.752], ["O", 0.8714, 0.1621, 0.9587], ["O", 0.8662, 0.1167, 0.746], ["Hf", 0.7785, 0.6577, 0.8717], ["O", 0.6682, 0.0144, 0.6922], ["O", 0.6765, 0.8593, 0.6472], ["O", 0.524, 0.0604, 0.863], ["O", 0.3301, 0.174, 0.6464], ["O", 0.4955, 0.7425, 0.8087], ["O", 0.0003, 0.0233, 0.6464], ["Hf", 0.9274, 0.4672, 0.8743], ["O", 0.8672, 0.6826, 0.6475], ["O", 0.012, 0.9458, 0.7586], ["O", 0.0954, 0.536, 0.848], ["Al", 0.3601, 0.038, 0.8781], ["O", 0.9029, 0.2887, 0.8977], ["O", 0.8246, 0.6472, 0.7432], ["Hf", 0.2576, 0.9819, 0.9388], ["Hf", 0.6546, 0.4948, 0.9368], ["O", 0.3677, 0.67, 0.6465], ["O", 0.7053, 0.9983, 0.8408], ["O", 0.6299, 0.4873, 0.8419], ["O", 0.3167, 0.6459, 0.7534], ["O", 0.9129, 0.8581, 0.8554], ["Hf", 0.8298, 0.4758, 0.727], ["O", 0.9893, 0.5264, 0.6976], ["Hf", 0.5755, 0.2606, 0.8324], ["O", 0.1799, 0.8201, 0.6456], ["O", 0.941, 0.6426, 0.8567], ["Hf", 0.1764, 0.1709, 0.6693], ["O", 0.2151, 0.4037, 0.9048], ["O", 0.6517, 0.9998, 0.9131], ["O", 0.3203, 0.8902, 0.8088], ["O", 0.1937, 0.4963, 0.697], ["O", 0.5272, 0.0128, 0.7502], ["Hf", 0.1954, 0.6528, 0.7245], ["O", 0.498, 0.4776, 0.6474], ["O", 0.5683, 0.101, 0.8082], ["O", 0.5211, 0.5293, 0.9627], ["O", 0.354, 0.8305, 0.7007], ["Hf", 0.1422, 0.7579, 0.8357], ["O", 0.0243, 0.1053, 0.9209], ["Al", 0.7821, 0.9046, 0.8535], ["O", 0.4338, 0.5025, 0.7889], ["Hf", 0.509, 0.5713, 0.8284], ["O", 0.8478, 0.0108, 0.8841], ["O", 0.0119, 0.5057, 0.6455], ["O", 0.0673, 0.8557, 0.915], ["O", 0.1448, 0.8012, 0.9627], ["Hf", 0.0262, 0.7757, 0.7604], ["O", 0.6465, 0.298, 0.6469], ["O", 0.617, 0.7476, 0.7543], ["Hf", 0.061, 0.9994, 0.8846], ["Hf", 0.0224, 0.2765, 0.9315], ["Hf", 0.364, 0.5182, 0.9378], ["O", 0.1906, 0.3697, 0.9603], ["O", 0.6933, 0.4842, 0.6972], ["Hf", 0.8337, 0.9891, 0.6734], ["O", 0.7613, 0.7489, 0.9094], ["O", 0.4593, 0.2522, 0.796], ["O", 0.7958, 0.2786, 0.6964], ["O", 0.0239, 0.5885, 0.7498], ["O", 0.1064, 0.7912, 0.7061], ["O", 0.4082, 0.6792, 0.9081], ["O", 0.3712, 0.1474, 0.7441], ["O", 0.1915, 0.2616, 0.7531], ["O", 0.001, 0.5, 0.9581], ["O", 0.005, 0.1779, 0.6923], ["Hf", 0.321, 0.3058, 0.8812], ["O", 0.6379, 0.3419, 0.9585], ["Hf", 0.3585, 0.5111, 0.6735], ["O", 0.8204, 0.8638, 0.7034], ["O", 0.6498, 0.7293, 0.8532], ["Hf", 0.3897, 0.3302, 0.7613], ["Hf", 0.5281, 0.3379, 0.6758], ["O", 0.832, 0.1836, 0.6487], ["Hf", 0.7123, 0.1366, 0.7327], ["O", 0.1953, 0.9292, 0.8601], ["Al", 0.459, 0.6665, 0.7726], ["Hf", 0.9949, 0.3634, 0.6761], ["Hf", 0.6689, 0.6713, 0.7232], ["Hf", 0.0023, 0.6557, 0.9352], ["O", 0.8085, 0.5267, 0.904], ["O", 0.7571, 0.3044, 0.8546], ["O", 0.0948, 0.5874, 0.903], ["Hf", 0.2543, 0.5848, 0.8775], ["O", 0.2765, 0.1132, 0.9028], ["O", 0.1687, 0.347, 0.6485], ["O", 0.5285, 0.0041, 0.6465], ["O", 0.7375, 0.3104, 0.7511], ["O", 0.2919, 0.1376, 0.9628], ["O", 0.5136, 0.6772, 0.6935], ["Al", 0.6577, 0.159, 0.6681], ["Hf", 0.0216, 0.6859, 0.6677], ["O", 0.5153, 0.4741, 0.7354], ["O", 0.5016, 0.1501, 0.6921], ["Hf", 0.0322, 0.1006, 0.7358], ["O", 0.1426, 0.1766, 0.8635], ["O", 0.0363, 0.7517, 0.8018], ["Hf", 0.476, 0.8604, 0.9338], ["O", 0.4319, 0.9702, 0.9621], ["O", 0.3566, 0.673, 0.9607], ["O", 0.3673, 0.936, 0.9088], ["O", 0.3453, 0.3349, 0.6903], ["O", 0.4242, 0.2196, 0.8599], ["Hf", 0.3014, 0.9879, 0.713], ["O", 0.8322, 0.6333, 0.959], ["Hf", 0.8117, 0.9328, 0.9316], ["O", 0.3524, 0.4826, 0.8556], ["O", 0.9144, 0.9194, 0.9642], ["O", 0.3354, 0.766, 0.8555], ["Hf", 0.4132, 0.0481, 0.7771]]}, "definitions": "The barrier for holes is the channel's valence edge less the insulator's, and that for electrons is the insulator's conduction edge less the channel's. By our own rule, the glass's valence edge passes over one filled level for every 20 anions, which in oxides usually puts it 0.2 to 0.7 eV under the highest, and with nitrogen can put it further. Its conduction edge passes over up to as many empty levels that are spread over fewer than ten atoms.", "run_times": ["r²SCAN and HSE06 on the channel's crystal (4 atoms): 11 s on 16 vCPUs (Intel Xeon).", "melt, quench and vibrations of the glass with PET-MAD, 6 runs (103 atoms): 2,058 to 2,235 s each on 4 vCPUs (AMD EPYC).", "r²SCAN relaxation of the glass in the DFT code, 6 runs (103 atoms): 117 to 565 s each on 16 vCPUs (AMD EPYC, Intel Xeon).", "levels of the glass in the DFT code, once with HSE06 and twice with dielectric-dependent PBE0, 6 runs (103 atoms): 446 to 1,844 s each on 16 vCPUs (AMD EPYC, Intel Xeon).", "melt and quench of the insulator on the channel with PET-MAD, 10 runs (286 atoms): 1,303 to 2,314 s each on 16 vCPUs (AMD EPYC).", "r²SCAN relaxation of the stack in the DFT code, 10 runs (376 atoms): 416 to 977 s each on 16 vCPUs (AMD EPYC)."]}